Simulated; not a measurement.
{"fragment": "CN", "formula": "CN", "face": "η₂-CuAl(001)", "about": "Part of a network of reactions for the thermal atomic layer deposition of CuAl on itself. The slab was cut from the crystal at rev-vdW-DF2's lattice (a = 12.064, b = 4.085, c = 6.914 Å), and is 11.3 Å thick, with its lowest 70% of atoms held and Al and Cu outermost. That cell is monoclinic, with β = 124.9°. In rev-vdW-DF2 it had the lowest surface energy of 43 endings of 6 low-index faces that aren't polar, each in its smallest cell, at chemical potentials midway between those of the film's equilibria with its two neighbouring solids. In rev-vdW-DF2's tests of this slab with Cl, CO and an adatom, a finer k-mesh than the energies' moved an energy of adsorption by up to 0.02 eV (1.6%), a wider cell (where the site was the same) by 0.01 eV (1.1%), and more held layers by 0.05 eV (3.6%), where the percentages are of those energies' mean size. The film is taken to be this form of the crystal, though it may grow in another, or be amorphous.", "method": "Plane-wave PAW DFT. rev-vdW-DF2 made the structures and vibrations, from starts that learned potentials proposed, and r²SCAN+rVV10, optB88-vdW and RPBE are single points on those structures. optB88-vdW is close kin to rev-vdW-DF2, so their agreement shows little, and RPBE has no dispersion, so it binds large fragments too weakly. A star marks what is adsorbed. Each fragment is alone in its cell on a clean face, where a film that grows is crowded and rough. Energies are electronic, with no zero-point energy unless they say so. The slab is Al60Cu55, with its lowest 80 atoms held, in a cell of 1.23 nm² by 27.5 Å, with a dipole correction. Its k-mesh is 2×2 shifted for structures and 3×3 shifted for energies, which are extrapolated from a Gaussian smearing of 0.2 eV. Each energy had a search for lower electronic states. rev-vdW-DF2's also tested for a magnet, and the other methods have spin only where it found one. Free molecules and solids were relaxed in rev-vdW-DF2 too, in cells and meshes of their own, and each method has one cutoff for them and the slab. Atoms count as bonded within 1.22 times the sum of their covalent radii plus 0.1 Å, and hollows of different stacking aren't told apart. Wavenumbers are with the slab held still, so by the reduced mass the stretch of a bond to one of its atoms is too low, by up to about half where that atom is much the lighter.", "search": "The learned potential PET-MAD relaxed 40 starts, which were made by docking it at random sites. It then tried 16 changes to the lowest. Another learned potential relaxed 48 more starts. DFT relaxed 4 of the proposed structures.", "known_errors": ["Against 9 binding energies of H, O and small molecules on Ru, Rh and Ir, derived from measurements, the mean absolute error was 0.33 eV (29% of the mean size) in rev-vdW-DF2, 0.49 (43%) in r²SCAN+rVV10, 0.33 (29%) in optB88-vdW and 0.29 (25%) in RPBE. In rev-vdW-DF2, all of them were too strong. RPBE's error is mostly that of NH₃ and two alkanes, which it binds too weakly or not at all. In rev-vdW-DF2, 7 differences between them of over 0.2 eV (0.61 on average) were 25% off, and 100% had the right sign. So rev-vdW-DF2 missed our pass mark (0.2 eV and 25%, with differences under 50% off and 85% right in sign). Trends between faces are barely tested. No measured case had a halogen, a precursor or a large ligand, or was on Mo or a compound.", "A random 75 early fragments were searched again, about three times as hard and from another seed. In rev-vdW-DF2 that found a state over 0.1 eV lower (3% of a mean formation energy) in 6 of them, by at most 0.8 eV. The larger ones among them had had about 50 to 65 starts on PET-MAD, where later ones have 112."], "formation_energy_eV": {"reaction": "CH4(g) + NH3(g) → CN* + 3.5 H2(g)", "rev-vdW-DF2": 1.9, "r²SCAN+rVV10": 2.21, "optB88-vdW": 1.67, "RPBE": 2.33, "range": "0.66 eV, 33% of their mean size (0.54 eV without RPBE)", "signs": "agree"}, "in_rev-vdW-DF2": {"bonded": "C to 1 Al; N to 1 Al", "bonds_to_the_slab_Å": {"C1–Al(s)": [2.06], "N2–Al(s)": [2.01]}, "own_bonds_Å": {"C1–N2": 1.18}, "bader_charge_e": -1.06, "bader_charges_e": {"C1": 0.45, "N2": -1.51}, "work_function_eV": {"clean": 4.09, "with_it": 4.29}, "largest_move_of_a_slab_atom_Å": 0.34, "poses_and_their_eV_above_it_on_the_structures_mesh": [["C to 1 Al; N to 1 Al", 0.0], ["C to 1 Al", 0.33], ["C to 1 Al and 1 Cu; N to 1 Al", 0.58]], "structure_Å": "C1 0.00 0.00 1.60; N2 0.14 -1.13 1.92; Al(s) -0.07 1.42 0.12; Al(s) 0.08 -2.25 0.26"}, "run_times": ["a search for a fragment's poses with the learned potential PET-MAD (117 atoms): 246 s on 16 vCPUs (AMD EPYC).", "relaxations with a learned potential, and not DFT (117 atoms): 9 s on one shared H100.", "rev-vdW-DF2 relaxation of a slab, 5 runs (115 to 117 atoms): 67 to 146 s each on 16 vCPUs (AMD EPYC, Intel Xeon).", "rev-vdW-DF2 single point on a slab, with a search for lower electronic states, 3 runs (115 to 117 atoms): 61 to 696 s each on 16 vCPUs (AMD EPYC, Intel Xeon).", "r²SCAN+rVV10 single point on a slab, with a search for lower electronic states, 2 runs (115 to 117 atoms): 171 to 737 s each on 16 vCPUs (AMD EPYC, Intel Xeon).", "optB88-vdW single point on a slab, with a search for lower electronic states, 2 runs (115 to 117 atoms): 59 to 266 s each on 16 vCPUs (AMD EPYC, Intel Xeon).", "RPBE single point on a slab, with a search for lower electronic states, 2 runs (115 to 117 atoms): 43 to 52 s each on 16 vCPUs (AMD EPYC).", "rev-vdW-DF2 force constants of an adsorbate by finite differences in the DFT code (117 atoms): 385 s on 16 vCPUs (Intel Xeon)."]}